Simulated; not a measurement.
{"formula": "La4IrPtAg2", "space_group": "P2/m", "property": "orbital make-up of the electronic states", "method": {"name": "r²SCAN, with Löwdin's projections of the states", "program": "our DFT code", "known_error": "In our tests on 61 crystals, our DFT code and VASP agreed within 0.05 eV on a centre and 1 point on a share nine times in ten, but another choice of orbitals often changes a share by 10 to 60% of itself, and typically moves a centre by 0.1 eV, or by 0.3 for an early metal's d and 0.7 for a metal's p."}, "notes": ["Our DFT code projects the states on free atoms' orbitals, made orthogonal by Löwdin's method, and our own script averages over energy, so counts and shares are approximate.", "A shell's centre is the mean energy of the middle 80% of its filled states, over all its element's atoms, and its marks are the means around their 10% and 90% points. Its count includes its share of the bonds, so a formally empty shell has one too.", "Energies are from the Fermi level, and states are counted down to −12 eV, or −17 for La 5d. A shell may have gaps between its marks, so its centre is a mean and needn't be a level. Weight in a distant band can pull a mark far out, and the centre too.", "Densities of states are of both spins, and are converged to about 5%, except beside narrow peaks and in dips. Those at the Fermi level are averaged over about 0.1 eV, so beside a steep edge they take in its tail.", "The rest of the states lies in shells that aren't named, such as most elements' outer s, or in no orbital, as between the atoms. Most metals' empty p shells aren't projected on, so their neighbours' counts and shares take in part of that weight.", "The d shell of La is wide enough to take in part of the neighbours' states, so its weight in the filled states and at the Fermi level can be too high.", "The f shell of La is empty in the free atom, so its count is mixed in from other states, and its weight in the filled states and at the Fermi level depends much on the projection.", "These states are calculated without spin–orbit coupling, which would split Ir 5d and Pt 5d."], "values": {"filled_shells": {"La 5d": {"electrons_per_atom": 2.1, "centre_eV": -2.42, "lower_mark_eV": -4.5, "upper_mark_eV": -0.4}, "La 4f": {"electrons_per_atom": 0.2, "centre_eV": -2.39, "lower_mark_eV": -4.2, "upper_mark_eV": -0.3}, "Ir 5d": {"electrons_per_atom": 8.0, "centre_eV": -2.79, "lower_mark_eV": -3.3, "upper_mark_eV": -2.3}, "Pt 5d": {"electrons_per_atom": 8.9, "centre_eV": -3.85, "lower_mark_eV": -4.2, "upper_mark_eV": -3.2}, "Ag 4d": {"electrons_per_atom": 9.8, "centre_eV": -5.29, "lower_mark_eV": -5.5, "upper_mark_eV": -5.1}}, "states_at_the_fermi_level_per_eV_per_atom": 0.71, "mean_states_per_eV_per_atom_in_ranges_from_the_fermi_level": {"−1.5 to 0 eV": 0.41, "−0.3 to 0 eV": 0.47, "0 to 0.3 eV": 0.85, "0 to 1.5 eV": 1.26}, "shares_at_the_fermi_level_percent": {"La 5d": 60, "La 4f": 7, "Ir 5d": 1, "Pt 5d": 1, "Ag 4d": 1, "the rest": 30}, "states_at_the_fermi_level_per_eV_per_atom_of_its_element": {"La 5d": 0.85, "La 4f": 0.099, "Ir 5d": 0.083, "Pt 5d": 0.058, "Ag 4d": 0.025}}, "structure": {"cell": {"a": 7.399, "b": 4.277, "c": 7.771, "beta": 108.49}, "sites": [["La", "2m", 0.2537, 0, 0.7844], ["La", "2n", 0.2312, 0.5, 0.2143], ["Ir", "1a", 0, 0, 0], ["Pt", "1e", 0.5, 0.5, 0], ["Ag", "1f", 0, 0.5, 0.5], ["Ag", "1g", 0.5, 0, 0.5]], "relaxed_in": "r²SCAN", "starting_structure": "a calculated one from the Alexandria database"}, "ground_state": {"method": "r²SCAN", "program": "our DFT code", "energy_above_hull_meV_per_atom": 63, "magnetic_order": "none"}, "notes_on_the_results": {"notes": ["Within 1.5 eV of the Fermi level the density of states, per eV and atom and averaged over about 0.1 eV, is highest (2.01) at +0.75 eV. It stays above half of that from +0.48 to +1.03 eV. Within 1.5 eV of the Fermi level it is lowest (0.093) at the lower end of that range."]}, "run_times": {"this_property": ["Our DFT code, r²SCAN single point with density of states (8 atoms, 200 k-points, 1,350-point k-mesh for the density of states): 38 s on 16 vCPUs (AMD EPYC)."]}}